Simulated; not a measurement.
{"formula": "YZr4O9", "space_group": "P1", "property": "magnetic ground state among collinear orders", "method": {"name": "r²SCAN", "program": "dft", "known_error": "On insulators without a U in our tests, it told rightly whether a magnet has a net moment or is an antiferromagnet in 124 of 135, missed measured ordered moments by 0.4 μB on average, and gave an order to 9 of 22 that really have none."}, "notes": ["The moments are spins alone, and a site's is that within a sphere whose radius is about 0.4 of its atom's shortest bond.", "A label such as Zr1 counts that element's sites, in the structure's order."], "caution": "Some of these results are doubtful; see the notes after them.", "values": {"magnetic_order": "ferromagnetic", "kind_of_order_is_decided_in_this_method": false, "net_moment_μB_per_formula_unit": 1.0, "magnetisation_T": 0.068, "site_moments_μB": {"Zr1": 0.16, "Zr3": 0.16}, "list_of_orders": [{"order": "parallel spins", "energy_meV_per_magnetic_atom": 0}, {"order": "spins opposed in none of the Zr1–Zr3 pairs at 3.59 Å, all at 4.03 Å and none at 5.14 Å", "energy_meV_per_magnetic_atom": 0.2}, {"order": "spins opposed in none of the Zr1–Zr3 pairs at 3.59 Å, none at 4.03 Å and all at 5.14 Å", "energy_meV_per_magnetic_atom": 0.4}, {"order": "spins opposed in none of the Zr1–Zr3 pairs at 3.59 Å, all at 4.03 Å and all at 5.14 Å", "energy_meV_per_magnetic_atom": 0.5}]}, "structure": {"cell": {"a": 5.194, "b": 6.143, "c": 6.252, "alpha": 80.56, "beta": 69.05, "gamma": 67.42}, "sites": [["Y", "1a", 0, 0, 0], ["Zr", "1a", 0.2539, 0.4236, 0.2125], ["Zr", "1a", 0.3606, 0.8475, 0.4292], ["Zr", "1a", 0.6423, 0.2449, 0.5502], ["Zr", "1a", 0.7587, 0.6566, 0.7956], ["O", "1a", 0.0545, 0.1661, 0.279], ["O", "1a", 0.2236, 0.4903, 0.5477], ["O", "1a", 0.3899, 0.7347, 0.1246], ["O", "1a", 0.4247, 0.9718, 0.7242], ["O", "1a", 0.5733, 0.0854, 0.2924], ["O", "1a", 0.6479, 0.3434, 0.8847], ["O", "1a", 0.7287, 0.5792, 0.4826], ["O", "1a", 0.9487, 0.9349, 0.6653], ["O", "1a", 0.997, 0.6277, 0.0086]], "relaxed_in": "r²SCAN", "starting_structure": "a calculated one from the Materials Project"}, "ground_state": {"method": "r²SCAN", "program": "dft", "energy_above_hull_meV_per_atom": 83}, "notes_on_the_results": {"notes": ["By their coarse meshes of k-points, the list's energies can be several meV off.", "The magnetic order is undecided, since the lowest states are too close to rank with confidence. One of them has opposed spins and no net moment, and the values are for another.", "This is the lowest state found from 17 collinear starts. The list's distances and energies, per magnetic atom, are from rougher runs with fewer k-points, on the structure relaxed from parallel spins. With the full k-points, and relaxed only where that promised a gain, the best other state lies 0.2 meV per magnetic atom higher. The gap depends on the order: in r²SCAN and on the same k-points, another state, with opposed spins and no net moment, has a gap that is 0.12 eV wider. The list leaves out further states, from +0.8 up. The atoms that count as magnetic here are half of the Zr.", "In r²SCAN, a gap as narrow as this crystal's is often half the real one, or less."]}}